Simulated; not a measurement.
{"formula": "YSeF", "space_group": "P6_3/mmc", "property": "electric field gradients and quadrupole couplings", "method": {"name": "r²SCAN", "program": "dft", "known_error": "In our tests on 74 crystals, 83 quadrupole couplings of various elements lay typically 10% from the measured ones, and within 25% four times in five, though small ones can be far off."}, "notes": ["The gradients are for atoms at rest. Vzz is the tensor's principal value of largest size. A site's number counts its element's sites in the structure's order.", "The remaining notes are on the crystal's structure and ground state.", "The gap in r²SCAN is typically 20 to 30% too narrow, by our tests."], "caution": "The crystal's structure or ground state is in some doubt; see the notes after the results.", "values": {"sites": {"Y1": {"Vzz_1e21_V_per_m2": -0.159, "asymmetry": 0.0}, "Y2": {"Vzz_1e21_V_per_m2": 6.35, "asymmetry": 0.0}, "Se": {"Vzz_1e21_V_per_m2": 3.76, "asymmetry": 0.0}, "F1": {"Vzz_1e21_V_per_m2": -1.19, "asymmetry": 0.0, "Vzz_axis": "along c"}, "F2": {"Vzz_1e21_V_per_m2": -1.09, "asymmetry": 0.0, "Vzz_axis": "along c"}}}, "structure": {"cell": {"a": 4.082, "c": 17.804}, "sites": [["Y", "2a", 0, 0, 0], ["Y", "2c", "1/3", "2/3", 0.25], ["Se", "4f", "1/3", "2/3", 0.089], ["F", "2b", 0, 0, 0.25], ["F", "2d", "1/3", "2/3", 0.75]], "relaxed_in": "r²SCAN", "starting_structure": "a calculated one from the Alexandria database"}, "ground_state": {"method": "r²SCAN", "program": "dft", "energy_above_hull_meV_per_atom": 39, "magnetic_order": "none"}, "notes_on_the_results": {"notes": ["By Löwdin's projections, F1's p orbital along the axis of Vzz holds 1.90 electrons, and the two across it 1.86 each on average; F2's p orbital along the axis of Vzz holds 1.90 electrons, and the two across it 1.86 each on average. These counts move charge from anions to cations, so they compare only between sites with like neighbours, and to about 0.03 electron. In our tests an imbalance of under 0.2 electron followed the gradient poorly.", "The remaining notes are on the crystal's structure and ground state.", "Another structure of this formula, one from the Materials Project in space group P2_1/m, lies 27 meV per atom below the crystal."]}, "run_times": {"this_property": ["r²SCAN single point with electric field gradients (12 atoms, 243 k-points): 13 s on 4 vCPUs (Intel Xeon).", "r²SCAN single point (12 atoms, 243 k-points): 23 s on 4 vCPUs (Intel Xeon).", "Together these used 2.4 vCPU-minutes."]}}